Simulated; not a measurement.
{"formula": "HfZn5", "space_group": "Cmmm", "property": "plasma frequency and Fermi velocity", "method": {"name": "r²SCAN", "program": "The DFT code and BoltzTraP2 26.3.1", "known_error": "In our tests on 28 metals, its plasma frequencies missed the measured ones by 13% in the median and were mostly too high, most of all in the magnets Fe and FeSn, at 1.7 and 2.6 times the measured."}, "notes": ["BoltzTraP2 interpolated the bands from 369 irreducible k-points. The sums over the Fermi surface are at 300 K, without spin–orbit coupling. The plasma frequency is Drude's, unscreened. All electrons are taken to have one mean free path λ, which isn't calculated. Correlations that make electrons heavier are left out."], "caution": "The crystal's structure or ground state is in some doubt; see the notes after the results.", "structure": {"cell": {"a": 3.991, "b": 11.304, "c": 4.085}, "sites": [["Hf", "2a", 0, 0, 0], ["Zn", "2c", 0.5, 0, 0.5], ["Zn", "4i", 0, 0.32, 0], ["Zn", "4j", 0, 0.1671, 0.5]], "relaxed_in": "r²SCAN", "starting_structure": "a calculated one from the Alexandria database"}, "values": {"plasma_frequency_eV": 5.87, "rms_fermi_velocity_1e5_m_per_s": 7.98, "resistivity_times_mean_free_path_1e-16_ohm_m2": 11.9, "lowest_plasma_frequency_eV": 5.52, "highest_plasma_frequency_eV": 6.4, "resistivity_times_mean_free_path_along_best_axis_1e-16_ohm_m2": 10.2, "resistivity_times_mean_free_path_along_worst_axis_1e-16_ohm_m2": 13.6}, "ground_state": {"method": "r²SCAN", "program": "dft", "energy_above_hull_meV_per_atom": 52, "magnetic_order": "none"}, "notes_on_the_results": {"notes": ["The plasma frequency is 6.40 eV along c, 5.65 along b and 5.52 along a, with a root mean square of 5.87. On their own k-mesh, these sums have 0.32 states per eV and atom at the Fermi level.", "The resistivity times λ is 10.2 × 10⁻¹⁶ Ω m² along c, 12.4 along b and 13.6 along a, with a harmonic mean of 11.9.", "The remaining notes are on the crystal's structure and ground state.", "Learned potentials relaxed some other structures of this formula and put them higher, and DFT didn't calculate them, so one may still be lower."]}, "run_times": {"this_property": ["r²SCAN single point with band energies, 2 runs (6 atoms, 480 k-points): 16 s (bands at 149 k-points) and 28 s (bands at 320 k-points) on 4 vCPUs (AMD EPYC).", "r²SCAN single point with band energies (6 atoms, 480 k-points, bands at 369 k-points): 8 s on 16 vCPUs (AMD EPYC).", "BoltzTraP2, band interpolation and Boltzmann transport, 2 runs (6 atoms, 4 bands): 8 s (149 irreducible k-points) and 10 s (369 irreducible k-points) on 4 vCPUs (AMD EPYC).", "Together these used 6.3 vCPU-minutes."]}}